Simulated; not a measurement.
{"formula": "Ba3Er2P4S16", "space_group": "Pbcn", "property": "the gap in a hybrid made for molecules, with unscreened exchange at long range", "method": {"name": "a long-range corrected hybrid, starting from the crystal as relaxed in r²SCAN", "program": "dft", "settings": {"hybrid": "CAM-B3LYP"}, "run_in": "CAM-B3LYP", "as_run": ["The DFT code calculated the crystal as relaxed in r²SCAN, with no atom moved, in CAM-B3LYP, which has 19% exact exchange at short range and 65% at long range, with parameters fitted to molecules."], "in_general": "CAM-B3LYP (Yanai et al., 2004) and LC-ωPBE (Vydrov and Scuseria, 2006) lack a crystal's screening. Spin–orbit coupling and zero-point motion are left out. Allowing for those, in our tests CAM-B3LYP's gaps were 1 to 3 eV too wide in semiconductors and main-group oxides, and LC-ωPBE's 4 to 5, reaching 5 and 7 with partly filled d shells. CAM-B3LYP was within about 1 eV in alkali halides and alkaline-earth fluorides. The DFT code gives the levels and the moments. Our own scripts find the band edges, taking levels between the k-mesh's points from a like hybrid of shorter range.", "caveats": ["The 4f electrons of Er are held in the core, so these bands lack their levels, some of which may really lie inside a gap.", "Our PAW files hold the 4f electrons of Er in the core, as those of a trivalent ion, so its 4f moments and levels are left out unless a method treats that shell by name."]}, "notes": ["The DFT code calculated the crystal as relaxed in r²SCAN, with no atom moved, in CAM-B3LYP, which has 19% exact exchange at short range and 65% at long range, with parameters fitted to molecules.", "The 4f electrons of Er are held in the core, so these bands lack their levels, some of which may really lie inside a gap."], "structure": {"cell": {"a": 19.251, "b": 10.324, "c": 12.657}, "sites": [["Ba", "4c", 0, 0.117, 0.25], ["Ba", "8d", 0.2269, 0.2103, 0.6086], ["Er", "8d", 0.0731, 0.3721, 0.8874], ["P", "8d", 0.102, 0.495, 0.14], ["P", "8d", 0.131, 0.0643, 0.9514], ["S", "8d", 0.0159, 0.3881, 0.0984], ["S", "8d", 0.0321, 0.1217, 0.9152], ["S", "8d", 0.068, 0.3209, 0.6706], ["S", "8d", 0.1472, 0.0709, 0.1125], ["S", "8d", 0.1499, 0.1138, 0.3938], ["S", "8d", 0.1512, 0.4339, 0.2701], ["S", "8d", 0.1666, 0.4955, 0.5138], ["S", "8d", 0.191, 0.2106, 0.8854]], "relaxed_in": "r²SCAN", "starting_structure": "a measured one from the Crystallography Open Database"}, "values": {"band_gap_by_CAM-B3LYP_in_eV": 6.34}, "notes_on_the_results": {"notes": ["Band gap (CAM-B3LYP): 6.34 eV, indirect, from Γ to a point near k = (0.04, 0.21, 0.22). At their nearest, the two edges' k-points lie 0.17 Å⁻¹ apart. The least direct gap is 6.36 eV, at a point near k = (0, 0, 0.17). r²SCAN's own gap is 2.75 eV, and its least direct gap is 2.77 eV. Here k is in the reciprocal axes of the conventional cell."]}, "run_times": {"this_calculation": ["CAM-B3LYP single point (100 atoms, 2 k-points): 29 min on 32 vCPUs (Intel Xeon).", "The DFT code, double-range-separated hybrid single point with band energies (100 atoms, 2 k-points, bands at 2 k-points): 2.7 h on 32 vCPUs (Intel Xeon).", "Together these used 100 vCPU-hours."]}}